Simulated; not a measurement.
{"formula": "YPS4", "space_group": "I4_1/acd", "property": "lattice thermal conductivity", "of": {"temperature_K": 600}, "method": {"name": "the phonons' Boltzmann equation with three-phonon, four-phonon and isotope scattering, and wave-like tunnelling between branches, on forces from r²SCAN", "program": "The DFT code, phono3py 4.13 and FourPhonon 1.3, with our own scripts for the force constants", "known_error": "In our test of r²SCAN near 300 K on 7 crystals with such strongly damped phonons, it was typically a factor of 1.4 from the measured value, and mostly too low."}, "notes": ["The conductivity is a mean over directions, for the perfect lattice as it is at 0 K, whether or not that survives to this temperature.", "The force constants were fitted to the forces in 30 randomly displaced supercells, with Born charges found by perturbation theory with r²SCAN.", "The strongest bonds set the cubic forces' share, which says little of a loosely held atom.", "The carriers' medians are weighted by the heat that each mode carries, and that of the free path needn't be the product of the other two. These medians follow whichever modes still carry the heat, so more scattering can raise them.", "Branches are counted from the lowest at each wavevector.", "The phonons' mesh has 150 wavevectors, and a listed mode's share of the heat is that of all its equivalent wavevectors together. The modes nearest Γ also stand for the longer waves that the mesh misses, so their shares, and those of the lowest frequencies, depend on the mesh.", "Tunnelling between branches is in the conductivity, and is left out of the shares of the heat and of the medians.", "The grains' walls are taken to scatter every phonon. The values by axis within one grain have the bulk crystal's tunnelling.", "An element's sites are numbered in the order in which the structure lists them.", "Wavevectors q are in the reciprocal axes of the conventional cell.", "The remaining notes are on the crystal's structure and ground state.", "The gap in r²SCAN is typically 20 to 30% too narrow, by our tests."], "caution": "Some of these results are doubtful; see the notes after them.", "values": {"conductivity_W_per_m_K": 0.97, "conductivity_by_axis_W_per_m_K": {"a": 0.93, "b": 0.93, "c": 1.0}, "isotopically_pure_conductivity_W_per_m_K": 0.97, "conductivity_in_100_nm_grains_W_per_m_K": 0.8, "conductivity_by_axis_within_one_100_nm_grain_W_per_m_K": {"a": 0.77, "b": 0.77, "c": 0.88}, "frequency_below_which_heat_is_carried_in_100_nm_grains_cm-1": {"50%": 38, "90%": 91}, "percent_of_heat_by_the_lowest_three_branches_in_100_nm_grains": 78, "lattice_thermal_diffusivity_mm2_per_s": 0.56, "isochoric_heat_capacity_MJ_per_m3_K": 1.73, "heat_carriers": {"median_free_path_nm": 26, "median_speed_km_per_s": 2.7, "median_lifetime_ps": 7.9, "percent_of_heat_capacity_that_carries_half_the_heat": 0.22}, "frequency_below_which_heat_is_carried_cm-1": {"50%": 33, "90%": 72}, "percent_of_heat_by_frequency_cm-1": {"0 to 20": 20, "20 to 40": 40, "40 to 60": 26, "60 to 80": 6, "80 to 100": 2, "100 to 120": 2, "120 to 140": 1, "over 140": 4}, "percent_of_heat_by_branch": {"1": 29, "2": 25, "3": 29, "4": 2, "5": 2, "6": 0, "7 to 144": 12}, "modes_that_carry_the_most_heat": [{"branch": 1, "at": "q = (1/5, 0, 0)", "equivalent_wavevectors": 4, "frequency_cm-1": 18, "speed_km_per_s": 2.7, "lifetime_ps": 40, "percent_of_heat": 9.2}, {"branch": 3, "at": "q = (1/5, 0, 0)", "equivalent_wavevectors": 4, "frequency_cm-1": 29, "speed_km_per_s": 4.5, "lifetime_ps": 11, "percent_of_heat": 6.8}, {"branch": 3, "at": "q = (1/5, 0, 1/3)", "equivalent_wavevectors": 8, "frequency_cm-1": 43, "speed_km_per_s": 4.7, "lifetime_ps": 5.8, "percent_of_heat": 6.6}, {"branch": 2, "at": "q = (1/5, 0, 0)", "equivalent_wavevectors": 4, "frequency_cm-1": 18, "speed_km_per_s": 2.9, "lifetime_ps": 21, "percent_of_heat": 5.6}, {"branch": 3, "at": "q = (0, 0, 1/3)", "equivalent_wavevectors": 2, "frequency_cm-1": 33, "speed_km_per_s": 5.6, "lifetime_ps": 12, "percent_of_heat": 5.2}, {"branch": 1, "at": "q = (1/5, 0, 1/3)", "equivalent_wavevectors": 8, "frequency_cm-1": 24, "speed_km_per_s": 2.7, "lifetime_ps": 13, "percent_of_heat": 5.0}, {"branch": 3, "at": "q = (1/5, 1/5, 0)", "equivalent_wavevectors": 4, "frequency_cm-1": 42, "speed_km_per_s": 4.4, "lifetime_ps": 9.5, "percent_of_heat": 4.9}, {"branch": 2, "at": "q = (1/5, 0, 1/3)", "equivalent_wavevectors": 8, "frequency_cm-1": 25, "speed_km_per_s": 2.8, "lifetime_ps": 9.7, "percent_of_heat": 3.9}], "heat_capacity_weighted_anharmonic_linewidth_percent_of_frequency": 6.8, "cubic_forces_at_classical_thermal_displacements_percent_of_harmonic": 23, "four_phonon_percent_of_heat_carrying_phonons_scattering": 10, "tunnelling_percent_of_conductivity": 37}, "structure": {"origin_choice": 2, "cell": {"a": 10.74, "c": 19.095}, "sites": [["Y", "8a", 0, 0.25, 0.375], ["Y", "8b", 0, 0.25, 0.125], ["P", "16e", 0.0377, 0, 0.25], ["S", "32g", 0.0661, 0.0043, 0.8391], ["S", "32g", 0.0882, 0.1133, 0.0034]], "relaxed_in": "r²SCAN", "starting_structure": "a measured one from the Crystallography Open Database"}, "ground_state": {"method": "r²SCAN", "program": "dft", "energy_above_hull_meV_per_atom": 0, "magnetic_order": "none"}, "notes_on_the_results": {"notes": ["The conductivity would be 8% higher without four-phonon scattering, and 1% higher in the relaxation-time approximation.", "Our own correction for the longest sound waves, which phono3py's mesh samples poorly, gives 15% of the conductivity.", "Tunnelling isn't calculated again for the mean values without four-phonon scattering, with one isotope of each element and in grains, but is held at 0.35 W/(m K).", "By the fitted force constants, the lowest optical mode at Γ is 63 cm⁻¹, moving the atoms mostly perpendicular to c, with 52% of its kinetic energy on Y (40% on Y2 and 12% on Y1) and 39% on S (22% on S2 and 18% on S1); and the lowest mode of the waves that double the cell, at the zone-boundary point q = (0, 0, 1), is 39 cm⁻¹, moving the atoms mostly perpendicular to c, with 48% of its kinetic energy on S (31% on S2 and 18% on S1) and 43% on Y (22% on Y1 and 22% on Y2). Under 40 cm⁻¹ the fit can be off by tens of cm⁻¹, and can hide a weak instability.", "At 600 K its phonons are strongly damped. Heat then also shifts their frequencies, which is left out, and can change the value by a third or more.", "A separate calculation of its harmonic spectrum, by frozen waves, found no imaginary mode at its own wavevectors.", "The remaining notes are on the crystal's structure and ground state.", "Only estimates put some other structures of this formula higher, so one may still be lower. They rest on stored DFT results in the DFT code's r²SCAN+rVV10, shifted by a fit to the scale of the DFT code's r²SCAN. Only the shift depends on structures that a learned potential relaxed."]}, "run_times": {"this_property": ["Drawing of randomly displaced supercells: 3 s on 4 vCPUs (Intel Xeon).", "r²SCAN single point, 34 runs: from 25 s (144 atoms, 2 k-points) to 3.0 min (240 atoms, 4 k-points) on 16 vCPUs, summing to 32 min.", "r²SCAN DFPT permittivity and Born charges with their ground state (48 atoms, 16 k-points, further k-points of its own for the field's response): 47 s on 16 vCPUs (AMD EPYC).", "phono3py and FourPhonon, phonon Boltzmann transport with three-phonon scattering and randomly sampled four-phonon processes, after a fit of force constants to given forces (48 atoms, 150 three-phonon q-points): 13 min on 16 vCPUs (AMD EPYC).", "Together these used 12 vCPU-hours."]}}